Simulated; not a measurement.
{"formula": "Ca2TiGeO6", "space_group": "P4/mmm", "property": "spin–orbit splittings at the band edges", "method": {"name": "r²SCAN with spin–orbit coupling", "program": "dft", "known_error": "In our tests on 11 semiconductors with no atom heavier than tellurium, r²SCAN's split-off energies were typically 5% under the measured ones (in Carrier and Wei, arXiv:cond-mat/0403409), while its gaps are usually too narrow, and its spin splittings have had only one test against measurement (Sakano et al., arXiv:1205.3005)."}, "notes": ["The bands, and so the gap, were made self-consistent with spin–orbit coupling, with no atom moved.", "The crystal has an inversion, which with time reversal keeps every level twofold, so no band's spins are split.", "The remaining notes are on the crystal's structure and ground state.", "In a wide-gap oxide of Ti, V, Nb, Ta, Mo or W, the gap in r²SCAN is typically 0 to 15% below the measured edge of absorption, by our tests."], "structure": {"cell": {"a": 5.345, "c": 3.818}, "sites": [["Ca", "2e", 0, 0.5, 0.5], ["Ti", "1a", 0, 0, 0], ["Ge", "1c", 0.5, 0.5, 0], ["O", "1b", 0, 0, 0.5], ["O", "1d", 0.5, 0.5, 0.5], ["O", "4j", 0.2547, 0.2547, 0]], "relaxed_in": "r²SCAN", "starting_structure": "a calculated one from the Alexandria database"}, "values": {"r²SCAN_gap_without_the_coupling_eV": 3.03, "r²SCAN_gap_with_the_coupling_eV": 3.02, "valence_top_at": "Z", "conduction_bottom_at": "Γ", "valence_spin_splitting_meV": 0, "valence_spin_splitting_coefficient_α_eV_Å": 0, "conduction_spin_splitting_meV": 0, "conduction_spin_splitting_coefficient_α_eV_Å": 0}, "ground_state": {"method": "r²SCAN", "program": "dft", "energy_above_hull_meV_per_atom": 67, "magnetic_order": "none"}, "notes_on_the_results": {"notes": ["Without the coupling, the valence edge at Z has three levels within 18 meV. With it, the second pair of levels there lies 8.4 meV lower than the first, and the third 29 meV lower. The closest fit to one threefold level has a split-off energy of 19 meV. That doesn't count as a value, since unrelated levels can fit so small an energy by chance.", "Without the coupling, the conduction edge at Γ has three levels within 179 meV. With it, the second pair of levels there lies 18 meV higher than the first, and the third 190 meV higher. The closest fit to one threefold level has a split-off energy of 29 meV. That doesn't count as a value, since unrelated levels can fit so small an energy by chance."]}, "run_times": {"this_property": ["r²SCAN+SOC single point with band energies (10 atoms, 72 k-points, with a search for the band edges over many further k-points): 9 s on 16 vCPUs (Intel Xeon)."]}}